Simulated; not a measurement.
{"formula": "Rb2NiI5", "space_group": "I4mm", "property": "Bader charges", "method": {"name": "r²SCAN+U+rVV10 (U = 2.4 eV on Ni), with Bader's analysis of the density", "program": "our DFT code", "known_error": "In our tests on over 100 crystals, our DFT code's and VASP's mean charges of an element differed by 0.01 e in the median, and by about 0.3 e at most, in perchlorates, where our DFT code's match a calculation with all the electrons."}, "notes": ["Sites are numbered by element in the order of the structure's list, and are given only where an element's atoms differ by 0.05 e or more.", "A Bader charge is not an oxidation state: in a salt it's usually smaller, and in an alloy it also counts how the atoms share the space.", "Our own script averages the atoms' charges, and gives any maximum of the density on a bond between two like atoms of a non-metal or metalloid to those atoms.", "Electrons between the atoms, as in an electride, count as an atom's unless the density has a maximum there.", "The values leave out spin–orbit coupling.", "The remaining notes are on the crystal's structure and ground state.", "r²SCAN+U+rVV10 can choose the wrong magnetic order, or give one to a crystal that really has none."], "caution": "The crystal's structure or ground state is in some doubt; see the notes after the results.", "values": {"mean_charges_e": {"Rb": 0.84, "Ni": 0.67, "I": -0.47}, "charges_of_unlike_sites_e": {"I1": -0.4, "I2": -0.49}, "mean_basin_volumes_Å3": {"Rb": 29.8, "Ni": 14.0, "I": 47.8}}, "structure": {"cell": {"a": 8.32, "c": 9.521}, "sites": [["Rb", "4b", 0, 0.5, 0], ["Ni", "2a", 0, 0, 0.2084], ["I", "2a", 0, 0, 0.9305], ["I", "8c", 0.2218, 0.2218, 0.2518]], "relaxed_in": "r²SCAN+U+rVV10 (U = 2.4 eV on Ni)", "starting_structure": "a calculated one from the Alexandria database"}, "ground_state": {"method": "r²SCAN+U+rVV10", "program": "our DFT code", "energy_above_hull_meV_per_atom": 92, "magnetic_order": "ferromagnetic"}, "notes_on_the_results": {"notes": ["The basins leave out 5% of the cell, where the density is under 0.001 electrons per bohr³.", "The remaining notes are on the crystal's structure and ground state.", "The crystal comes out as a metal with its U, which suits insulators: a U favours moments, and an order of charges or orbitals that would open a gap can be missed.", "Spin–orbit coupling takes the ground state's density of states at the Fermi level from 0.09 to 0.13 per eV per atom."]}, "run_times": {"this_property": ["Our DFT code, r²SCAN+U+rVV10 single point with Bader charges (8 atoms, 288 k-points, spin-polarised): 67 s on 16 vCPUs (Intel Xeon)."]}}